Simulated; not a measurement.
{"material": "amorphous Sn₀.₉Si₀.₁O₂ on 4H-SiC", "family": "amorphous insulators on GaN and silicon carbide", "design": {"channel": "4H-SiC", "host": "Sn", "guest": "Si", "share": 0.1, "nitrogen": 0}, "what": "one periodic stack of amorphous Sn₀.₉Si₀.₁O₂ and 4H-SiC(0001), with two interfaces", "formula": "Sn31C120H24O80Si123", "method": "Quenched from the melt with the learned potential PET-MAD, and partly relaxed in r²SCAN with the channel's inner planes held. The barriers use this stack's line-up, HSE06 edges for the channel, and dielectric-dependent PBE0 edges for the vibrating glass. The channel is two mirrored halves, whose backs are capped with hydrogen and face each other across a gap.", "check_against_measurements": {"summary": "Barriers for holes were compared with 18 photoemission values from three groups, mostly of simple oxides on GaN. A change of insulator within one group's values was 0.63 eV off, against 1.03 eV for predicting no change, but among the metal oxides alone it was hardly better than predicting no change. Barriers for electrons failed the same check (1.6 eV off, no better than no change), and oxynitrides, the interface's own dipole and the other properties are unchecked.", "properties": {"barrier for holes": {"bar": "missed, with an error in a change of 0.63 eV, where 0.5 was allowed and predicting no change gives 1.03", "least_change_taken_as_resolved": "0.65 eV"}}, "failed": {"barrier for electrons": "an error in a change of 1.63 eV, against a bar of 0.50 and 1.60 for predicting no change"}}, "known_limit": "Against 12 measured cases on GaN and SiC, ten of this method's conduction edges were within about 0.8 eV, as often high as low. MgO's was about 3 eV too low, and that of an oxide of Al and Ti 1.5 eV too high. So a change in the barrier for electrons between insulators was no better than predicting none.", "caveats": ["By our own rule, a cell is partly crystallised if its cations' strongest Bragg peak is over half a perfect crystal's. Glassy ones have 0.15 to 0.4 of it, and some lie between.", "The hybrid's gaps of these glasses can miss those of real films by about 2 eV either way. Silica's is 9.9 eV against a measured 8.9 (Afanas'ev and Stesmans, 2000), and MgO's barriers on GaN are 2.3 eV for holes and 0.1 for electrons, against a measured 1.2 and 2.8 (Supardan and colleagues, 2019)."], "quench_ps": 14.1, "partly_crystallised": false, "strongest_bragg_peak_of_the_cations": 0.267, "barriers_ev": {"electrons": -1.665, "holes": 1.997}, "r2scan_gap_at_one_k_point_ev": 1.301, "largest_force_left_ev_angstrom": 0.1, "structure_from_learned_potential": {"lattice_angstrom": [[9.228, 5.328, 0.0], [-9.228, 5.328, 0.0], [0.0, 0.0, 44.913]], "sites_fractional": [["Si", 0.9999, 0.5048, 0.6101], ["Si", 0.1621, 0.8334, 0.6117], ["Si", 0.9971, 0.0002, 0.6105], ["Si", 0.1682, 0.3367, 0.6095], ["Si", 0.3309, 0.6693, 0.609], ["Si", 0.3324, 0.1663, 0.6116], ["Si", 0.4986, 0.5009, 0.6099], ["Si", 0.6633, 0.8337, 0.6091], ["Si", 0.4968, 0.0039, 0.6121], ["Si", 0.6682, 0.3342, 0.61], ["Si", 0.8314, 0.6704, 0.6113], ["Si", 0.8354, 0.1704, 0.6093], ["C", 0.1644, 0.669, 0.596], ["C", 0.33, 0.9995, 0.5969], ["C", 0.1652, 0.166, 0.5969], ["C", 0.3338, 0.5027, 0.5954], ["C", 0.4987, 0.8378, 0.5964], ["C", 0.5001, 0.3336, 0.5969], ["C", 0.6658, 0.6677, 0.5959], ["C", 0.8322, 0.0014, 0.5962], ["C", 0.6662, 0.1674, 0.5963], ["C", 0.8321, 0.5034, 0.5967], ["C", 0.9971, 0.8349, 0.5965], ["C", 0.0007, 0.3381, 0.5958], ["Si", 0.166, 0.667, 0.5542], ["Si", 0.3325, 0.9997, 0.5548], ["Si", 0.1664, 0.1659, 0.5546], ["Si", 0.3334, 0.5004, 0.5539], ["Si", 0.4998, 0.8347, 0.5544], ["Si", 0.4999, 0.333, 0.5545], ["Si", 0.6668, 0.6667, 0.5541], ["Si", 0.8332, 0.0001, 0.5541], ["Si", 0.6662, 0.1664, 0.5543], ["Si", 0.833, 0.5008, 0.5544], ["Si", 0.9996, 0.8338, 0.5545], ["Si", 0.0003, 0.3347, 0.554], ["C", 0.1667, 0.5, 0.5402], ["C", 0.3333, 0.8333, 0.5402], ["C", 0.1667, 1.0, 0.5402], ["C", 0.3333, 0.3333, 0.5402], ["C", 0.5, 0.6667, 0.5402], ["C", 0.5, 0.1667, 0.5402], ["C", 0.6667, 0.5, 0.5402], ["C", 0.8333, 0.8333, 0.5402], ["C", 0.6667, 1.0, 0.5402], ["C", 0.8333, 0.3333, 0.5402], ["C", 0.0, 0.6667, 0.5402], ["C", 0.0, 0.1667, 0.5402], ["Si", 0.1667, 0.5, 0.498], ["Si", 0.3333, 0.8333, 0.498], ["Si", 0.1667, 1.0, 0.498], ["Si", 0.3333, 0.3333, 0.498], ["Si", 0.5, 0.6667, 0.498], ["Si", 0.5, 0.1667, 0.498], ["Si", 0.6667, 0.5, 0.498], ["Si", 0.8333, 0.8333, 0.498], ["Si", 0.6667, 1.0, 0.498], ["Si", 0.8333, 0.3333, 0.498], ["Si", 0.0, 0.6667, 0.498], ["Si", 0.0, 0.1667, 0.498], ["C", 0.1667, 0.6667, 0.484], ["C", 0.3333, 0.0, 0.484], ["C", 0.1667, 0.1667, 0.484], ["C", 0.3333, 0.5, 0.484], ["C", 0.5, 0.8333, 0.484], ["C", 0.5, 0.3333, 0.484], ["C", 0.6667, 0.6667, 0.484], ["C", 0.8333, 0.0, 0.484], ["C", 0.6667, 0.1667, 0.484], ["C", 0.8333, 0.5, 0.484], ["C", 0.0, 0.8333, 0.484], ["C", 0.0, 0.3333, 0.484], ["Si", 0.1667, 0.6667, 0.442], ["Si", 0.3333, 0.0, 0.442], ["Si", 0.1667, 0.1667, 0.442], ["Si", 0.3333, 0.5, 0.442], ["Si", 0.5, 0.8333, 0.442], ["Si", 0.5, 0.3333, 0.442], ["Si", 0.6667, 0.6667, 0.442], ["Si", 0.8333, 0.0, 0.442], ["Si", 0.6667, 0.1667, 0.442], ["Si", 0.8333, 0.5, 0.442], ["Si", 0.0, 0.8333, 0.442], ["Si", 0.0, 0.3333, 0.442], ["C", 1.0, 0.5, 0.4281], ["C", 0.1667, 0.8333, 0.4281], ["C", 0.0, 0.0, 0.4281], ["C", 0.1667, 0.3333, 0.4281], ["C", 0.3333, 0.6667, 0.4281], ["C", 0.3333, 0.1667, 0.4281], ["C", 0.5, 0.5, 0.4281], ["C", 0.6667, 0.8333, 0.4281], ["C", 0.5, 1.0, 0.4281], ["C", 0.6667, 0.3333, 0.4281], ["C", 0.8333, 0.6667, 0.4281], ["C", 0.8333, 0.1667, 0.4281], ["Si", 1.0, 0.5, 0.3859], ["Si", 0.1667, 0.8333, 0.3859], ["Si", 0.0, 0.0, 0.3859], ["Si", 0.1667, 0.3333, 0.3859], ["Si", 0.3333, 0.6667, 0.3859], ["Si", 0.3333, 0.1667, 0.3859], ["Si", 0.5, 0.5, 0.3859], ["Si", 0.6667, 0.8333, 0.3859], ["Si", 0.5, 1.0, 0.3859], ["Si", 0.6667, 0.3333, 0.3859], ["Si", 0.8333, 0.6667, 0.3859], ["Si", 0.8333, 0.1667, 0.3859], ["C", 0.1667, 0.6667, 0.3719], ["C", 0.3333, 0.0, 0.3719], ["C", 0.1667, 0.1667, 0.3719], ["C", 0.3333, 0.5, 0.3719], ["C", 0.5, 0.8333, 0.3719], ["C", 0.5, 0.3333, 0.3719], ["C", 0.6667, 0.6667, 0.3719], ["C", 0.8333, 0.0, 0.3719], ["C", 0.6667, 0.1667, 0.3719], ["C", 0.8333, 0.5, 0.3719], ["C", 0.0, 0.8333, 0.3719], ["C", 0.0, 0.3333, 0.3719], ["H", 0.1667, 0.6667, 0.3481], ["H", 0.3333, 0.0, 0.3481], ["H", 0.1667, 0.1667, 0.3481], ["H", 0.3333, 0.5, 0.3481], ["H", 0.5, 0.8333, 0.3481], ["H", 0.5, 0.3333, 0.3481], ["H", 0.6667, 0.6667, 0.3481], ["H", 0.8333, 0.0, 0.3481], ["H", 0.6667, 0.1667, 0.3481], ["H", 0.8333, 0.5, 0.3481], ["H", 0.0, 0.8333, 0.3481], ["H", 0.0, 0.3333, 0.3481], ["Si", 0.9989, 0.501, 0.9989], ["Si", 0.1652, 0.8364, 0.0001], ["Si", 0.9991, 0.0017, 0.0013], ["Si", 0.169, 0.3374, 0.0016], ["Si", 0.3318, 0.6678, 0.0001], ["Si", 0.33, 0.1682, 0.9993], ["Si", 0.5004, 0.5038, 0.0011], ["Si", 0.6705, 0.8345, 0.9996], ["Si", 0.4966, 0.9978, 0.9977], ["Si", 0.6631, 0.3347, 0.9987], ["Si", 0.8354, 0.6682, 0.9999], ["Si", 0.8321, 0.1666, 0.0006], ["C", 0.1648, 0.6681, 0.0136], ["C", 0.3329, 0.002, 0.0133], ["C", 0.1661, 0.1689, 0.0146], ["C", 0.3344, 0.5035, 0.0148], ["C", 0.5009, 0.8341, 0.0131], ["C", 0.4978, 0.3345, 0.0137], ["C", 0.6691, 0.6679, 0.0142], ["C", 0.8326, 0.0012, 0.0148], ["C", 0.6632, 0.1667, 0.0126], ["C", 0.8326, 0.4999, 0.0133], ["C", 0.9993, 0.8344, 0.0147], ["C", 1.0, 0.3358, 0.014], ["Si", 0.166, 0.6668, 0.0558], ["Si", 0.3335, 0.0004, 0.0555], ["Si", 0.1667, 0.1669, 0.0563], ["Si", 0.3337, 0.5008, 0.0565], ["Si", 0.5003, 0.8339, 0.0554], ["Si", 0.4996, 0.3331, 0.0558], ["Si", 0.6675, 0.6671, 0.056], ["Si", 0.833, 1.0, 0.0562], ["Si", 0.6654, 0.1664, 0.0552], ["Si", 0.8333, 0.4998, 0.0556], ["Si", 0.9998, 0.8332, 0.0562], ["Si", 0.9998, 0.334, 0.056], ["C", 0.1667, 0.5, 0.07], ["C", 0.3333, 0.8333, 0.07], ["C", 0.1667, 1.0, 0.07], ["C", 0.3333, 0.3333, 0.07], ["C", 0.5, 0.6667, 0.07], ["C", 0.5, 0.1667, 0.07], ["C", 0.6667, 0.5, 0.07], ["C", 0.8333, 0.8333, 0.07], ["C", 0.6667, 1.0, 0.07], ["C", 0.8333, 0.3333, 0.07], ["C", 0.0, 0.6667, 0.07], ["C", 0.0, 0.1667, 0.07], ["Si", 0.1667, 0.5, 0.1121], ["Si", 0.3333, 0.8333, 0.1121], ["Si", 0.1667, 1.0, 0.1121], ["Si", 0.3333, 0.3333, 0.1121], ["Si", 0.5, 0.6667, 0.1121], ["Si", 0.5, 0.1667, 0.1121], ["Si", 0.6667, 0.5, 0.1121], ["Si", 0.8333, 0.8333, 0.1121], ["Si", 0.6667, 1.0, 0.1121], ["Si", 0.8333, 0.3333, 0.1121], ["Si", 0.0, 0.6667, 0.1121], ["Si", 0.0, 0.1667, 0.1121], ["C", 0.1667, 0.6667, 0.1262], ["C", 0.3333, 0.0, 0.1262], ["C", 0.1667, 0.1667, 0.1262], ["C", 0.3333, 0.5, 0.1262], ["C", 0.5, 0.8333, 0.1262], ["C", 0.5, 0.3333, 0.1262], ["C", 0.6667, 0.6667, 0.1262], ["C", 0.8333, 0.0, 0.1262], ["C", 0.6667, 0.1667, 0.1262], ["C", 0.8333, 0.5, 0.1262], ["C", 0.0, 0.8333, 0.1262], ["C", 0.0, 0.3333, 0.1262], ["Si", 0.1667, 0.6667, 0.1682], ["Si", 0.3333, 0.0, 0.1682], ["Si", 0.1667, 0.1667, 0.1682], ["Si", 0.3333, 0.5, 0.1682], ["Si", 0.5, 0.8333, 0.1682], ["Si", 0.5, 0.3333, 0.1682], ["Si", 0.6667, 0.6667, 0.1682], ["Si", 0.8333, 0.0, 0.1682], ["Si", 0.6667, 0.1667, 0.1682], ["Si", 0.8333, 0.5, 0.1682], ["Si", 0.0, 0.8333, 0.1682], ["Si", 0.0, 0.3333, 0.1682], ["C", 1.0, 0.5, 0.1821], ["C", 0.1667, 0.8333, 0.1821], ["C", 0.0, 0.0, 0.1821], ["C", 0.1667, 0.3333, 0.1821], ["C", 0.3333, 0.6667, 0.1821], ["C", 0.3333, 0.1667, 0.1821], ["C", 0.5, 0.5, 0.1821], ["C", 0.6667, 0.8333, 0.1821], ["C", 0.5, 1.0, 0.1821], ["C", 0.6667, 0.3333, 0.1821], ["C", 0.8333, 0.6667, 0.1821], ["C", 0.8333, 0.1667, 0.1821], ["Si", 1.0, 0.5, 0.2242], ["Si", 0.1667, 0.8333, 0.2242], ["Si", 0.0, 0.0, 0.2242], ["Si", 0.1667, 0.3333, 0.2242], ["Si", 0.3333, 0.6667, 0.2242], ["Si", 0.3333, 0.1667, 0.2242], ["Si", 0.5, 0.5, 0.2242], ["Si", 0.6667, 0.8333, 0.2242], ["Si", 0.5, 1.0, 0.2242], ["Si", 0.6667, 0.3333, 0.2242], ["Si", 0.8333, 0.6667, 0.2242], ["Si", 0.8333, 0.1667, 0.2242], ["C", 0.1667, 0.6667, 0.2383], ["C", 0.3333, 0.0, 0.2383], ["C", 0.1667, 0.1667, 0.2383], ["C", 0.3333, 0.5, 0.2383], ["C", 0.5, 0.8333, 0.2383], ["C", 0.5, 0.3333, 0.2383], ["C", 0.6667, 0.6667, 0.2383], ["C", 0.8333, 0.0, 0.2383], ["C", 0.6667, 0.1667, 0.2383], ["C", 0.8333, 0.5, 0.2383], ["C", 0.0, 0.8333, 0.2383], ["C", 0.0, 0.3333, 0.2383], ["H", 0.1667, 0.6667, 0.2621], ["H", 0.3333, 0.0, 0.2621], ["H", 0.1667, 0.1667, 0.2621], ["H", 0.3333, 0.5, 0.2621], ["H", 0.5, 0.8333, 0.2621], ["H", 0.5, 0.3333, 0.2621], ["H", 0.6667, 0.6667, 0.2621], ["H", 0.8333, 0.0, 0.2621], ["H", 0.6667, 0.1667, 0.2621], ["H", 0.8333, 0.5, 0.2621], ["H", 0.0, 0.8333, 0.2621], ["H", 0.0, 0.3333, 0.2621], ["O", 0.3261, 0.6718, 0.645], ["O", 0.6066, 0.32, 0.8971], ["O", 0.8558, 0.1828, 0.6456], ["O", 0.6091, 0.7238, 0.6976], ["O", 0.9288, 0.3953, 0.7939], ["Sn", 0.4383, 0.617, 0.6702], ["O", 0.4679, 0.8676, 0.8237], ["O", 0.8692, 0.4825, 0.7031], ["O", 0.6554, 0.3416, 0.9625], ["O", 0.672, 0.7694, 0.8392], ["O", 0.6232, 0.9373, 0.7379], ["O", 0.1752, 0.3378, 0.6452], ["O", 0.9497, 0.61, 0.7576], ["O", 0.6778, 0.6114, 0.743], ["O", 0.3387, 0.1693, 0.6478], ["O", 0.8803, 0.259, 0.9026], ["Sn", 0.1521, 0.0485, 0.9339], ["Sn", 0.0418, 0.1831, 0.6738], ["Sn", 0.5486, 0.393, 0.934], ["O", 0.8357, 0.0215, 0.6959], ["O", 0.0082, 0.0064, 0.8595], ["O", 0.1784, 0.7296, 0.7044], ["O", 0.1606, 0.8404, 0.9636], ["Sn", 0.8899, 0.7591, 0.7491], ["O", 0.941, 0.9629, 0.751], ["Sn", 0.8763, 0.2099, 0.8171], ["O", 0.1518, 0.4579, 0.9132], ["O", 0.5331, 0.4077, 0.7922], ["Sn", 0.0137, 0.6775, 0.9346], ["O", 0.5044, 0.9737, 0.8925], ["Sn", 0.0201, 0.4516, 0.8806], ["O", 0.9243, 0.7848, 0.7025], ["O", 0.171, 0.8904, 0.7511], ["O", 0.0979, 0.248, 0.7661], ["O", 0.7511, 0.9098, 0.8981], ["O", 0.677, 0.3263, 0.6471], ["O", 0.7517, 0.0608, 0.8517], ["Sn", 0.0163, 0.6814, 0.6786], ["O", 0.6824, 0.8342, 0.9637], ["O", 0.4224, 0.0456, 0.7826], ["O", 0.9981, 0.0021, 0.9653], ["O", 0.6825, 0.1285, 0.7976], ["O", 0.8371, 0.683, 0.6484], ["Si", 0.2797, 0.0436, 0.7674], ["Sn", 0.1777, 0.7058, 0.7482], ["O", 0.1937, 0.7309, 0.9121], ["O", 0.6756, 0.3277, 0.7606], ["O", 0.6842, 0.593, 0.9122], ["O", 0.9844, 0.8455, 0.9183], ["Sn", 0.8828, 0.3965, 0.7474], ["O", 0.3264, 0.5251, 0.8097], ["O", 0.4995, 0.5128, 0.9644], ["Sn", 0.5283, 0.3785, 0.744], ["Sn", 0.7787, 0.7946, 0.9308], ["Sn", 0.5283, 0.5745, 0.8149], ["O", 0.1593, 0.7023, 0.7969], ["O", 0.4965, 0.0195, 0.6482], ["Sn", 0.9167, 0.1033, 0.8808], ["O", 0.1874, 0.2214, 0.7041], ["O", 0.9877, 0.5101, 0.6471], ["O", 0.8922, 0.6863, 0.8494], ["Si", 0.742, 0.0733, 0.7181], ["O", 0.1785, 0.3544, 0.965], ["O", 0.1442, 0.8238, 0.6473], ["O", 0.9812, 0.9977, 0.6483], ["O", 0.3036, 0.0465, 0.9092], ["O", 0.1031, 0.4892, 0.7454], ["O", 0.5956, 0.7522, 0.7824], ["O", 0.3799, 0.7559, 0.7578], ["O", 0.013, 0.294, 0.852], ["Sn", 0.8015, 0.8307, 0.6754], ["O", 0.7639, 0.4065, 0.8343], ["Sn", 0.5363, 0.9261, 0.7817], ["O", 0.4994, 0.5036, 0.6461], ["O", 0.4554, 0.1512, 0.8383], ["Sn", 0.5892, 0.2586, 0.8051], ["Sn", 0.0004, 0.2952, 0.9398], ["O", 0.5506, 0.4838, 0.8516], ["Sn", 0.4597, 0.1287, 0.8802], ["O", 0.9968, 0.4982, 0.9617], ["Si", 0.0387, 0.085, 0.7756], ["Sn", 0.8845, 0.861, 0.831], ["Sn", 0.847, 0.3328, 0.6735], ["Sn", 0.1918, 0.3735, 0.7303], ["O", 0.5368, 0.3355, 0.7005], ["O", 0.9025, 0.5336, 0.8998], ["O", 0.8901, 0.7453, 0.7957], ["Sn", 0.9486, 0.5901, 0.8131], ["O", 0.3342, 0.5728, 0.7077], ["O", 0.0106, 0.3294, 0.6944], ["O", 0.1648, 0.058, 0.7901], ["O", 0.4865, 0.988, 0.9615], ["O", 0.9217, 0.0528, 0.8037], ["O", 0.3229, 0.6621, 0.9637], ["Sn", 0.3883, 0.8453, 0.9292], ["Sn", 0.4984, 0.1799, 0.6732], ["O", 0.3731, 0.3733, 0.9151], ["O", 0.8426, 0.6707, 0.9629], ["Sn", 0.2844, 0.6688, 0.827], ["O", 0.655, 0.8221, 0.6454], ["O", 0.8422, 0.1958, 0.7416], ["Sn", 0.7273, 0.5158, 0.8718], ["O", 0.4858, 0.7305, 0.9181], ["O", 0.3223, 0.1743, 0.9629], ["O", 0.084, 0.5836, 0.8467], ["O", 0.3801, 0.6796, 0.8657], ["O", 0.0539, 0.1546, 0.9165], ["Sn", 0.5754, 0.8584, 0.8657], ["O", 0.8364, 0.1675, 0.9646], ["Sn", 0.3507, 0.5312, 0.9323], ["O", 0.6761, 0.1549, 0.6958], ["O", 0.3512, 0.1822, 0.7462], ["O", 0.3956, 0.463, 0.7492], ["Sn", 0.5173, 0.6804, 0.7403]]}, "structure_after_r2scan": {"lattice_angstrom": [[9.228, 5.328, 0.0], [-9.228, 5.328, 0.0], [0.0, 0.0, 44.913]], "sites_fractional": [["Si", 0.9998, 0.5004, 0.6099], ["Si", 0.1627, 0.83, 0.6117], ["Si", 0.9975, 0.9964, 0.61], ["Si", 0.1683, 0.3335, 0.6096], ["Si", 0.3314, 0.6661, 0.6094], ["Si", 0.3326, 0.1637, 0.6113], ["Si", 0.4991, 0.4975, 0.6098], ["Si", 0.6635, 0.8301, 0.6094], ["Si", 0.4972, 0.0001, 0.6116], ["Si", 0.6685, 0.3308, 0.6099], ["Si", 0.832, 0.6667, 0.6108], ["Si", 0.8356, 0.1661, 0.609], ["C", 0.1649, 0.6658, 0.5964], ["C", 0.3302, 0.9968, 0.597], ["C", 0.1654, 0.1637, 0.5969], ["C", 0.3338, 0.4999, 0.5957], ["C", 0.499, 0.8343, 0.5967], ["C", 0.5006, 0.3308, 0.5969], ["C", 0.6661, 0.6648, 0.596], ["C", 0.8321, 0.9976, 0.5962], ["C", 0.6668, 0.1644, 0.5963], ["C", 0.8325, 0.5, 0.5968], ["C", 0.9982, 0.8318, 0.5965], ["C", 0.0009, 0.3346, 0.5958], ["Si", 0.1663, 0.6666, 0.5543], ["Si", 0.3324, 0.999, 0.5548], ["Si", 0.1665, 0.1655, 0.5544], ["Si", 0.3334, 0.5, 0.554], ["Si", 0.4998, 0.834, 0.5544], ["Si", 0.5002, 0.3327, 0.5545], ["Si", 0.6668, 0.6662, 0.5541], ["Si", 0.833, 0.9994, 0.554], ["Si", 0.6663, 0.1659, 0.5542], ["Si", 0.8329, 0.5001, 0.5543], ["Si", 0.9998, 0.8333, 0.5544], ["Si", 0.0004, 0.3342, 0.554], ["C", 0.1667, 0.5, 0.5402], ["C", 0.3333, 0.8333, 0.5402], ["C", 0.1667, 1.0, 0.5402], ["C", 0.3333, 0.3333, 0.5402], ["C", 0.5, 0.6667, 0.5402], ["C", 0.5, 0.1667, 0.5402], ["C", 0.6667, 0.5, 0.5402], ["C", 0.8333, 0.8333, 0.5402], ["C", 0.6667, 1.0, 0.5402], ["C", 0.8333, 0.3333, 0.5402], ["C", 0.0, 0.6667, 0.5402], ["C", 0.0, 0.1667, 0.5402], ["Si", 0.1667, 0.5, 0.498], ["Si", 0.3333, 0.8333, 0.498], ["Si", 0.1667, 1.0, 0.498], ["Si", 0.3333, 0.3333, 0.498], ["Si", 0.5, 0.6667, 0.498], ["Si", 0.5, 0.1667, 0.498], ["Si", 0.6667, 0.5, 0.498], ["Si", 0.8333, 0.8333, 0.498], ["Si", 0.6667, 1.0, 0.498], ["Si", 0.8333, 0.3333, 0.498], ["Si", 0.0, 0.6667, 0.498], ["Si", 0.0, 0.1667, 0.498], ["C", 0.1667, 0.6667, 0.484], ["C", 0.3333, 0.0, 0.484], ["C", 0.1667, 0.1667, 0.484], ["C", 0.3333, 0.5, 0.484], ["C", 0.5, 0.8333, 0.484], ["C", 0.5, 0.3333, 0.484], ["C", 0.6667, 0.6667, 0.484], ["C", 0.8333, 0.0, 0.484], ["C", 0.6667, 0.1667, 0.484], ["C", 0.8333, 0.5, 0.484], ["C", 0.0, 0.8333, 0.484], ["C", 0.0, 0.3333, 0.484], ["Si", 0.1667, 0.6667, 0.442], ["Si", 0.3333, 0.0, 0.442], ["Si", 0.1667, 0.1667, 0.442], ["Si", 0.3333, 0.5, 0.442], ["Si", 0.5, 0.8333, 0.442], ["Si", 0.5, 0.3333, 0.442], ["Si", 0.6667, 0.6667, 0.442], ["Si", 0.8333, 0.0, 0.442], ["Si", 0.6667, 0.1667, 0.442], ["Si", 0.8333, 0.5, 0.442], ["Si", 0.0, 0.8333, 0.442], ["Si", 0.0, 0.3333, 0.442], ["C", 1.0, 0.5, 0.4281], ["C", 0.1667, 0.8333, 0.4281], ["C", 0.0, 0.0, 0.4281], ["C", 0.1667, 0.3333, 0.4281], ["C", 0.3333, 0.6667, 0.4281], ["C", 0.3333, 0.1667, 0.4281], ["C", 0.5, 0.5, 0.4281], ["C", 0.6667, 0.8333, 0.4281], ["C", 0.5, 1.0, 0.4281], ["C", 0.6667, 0.3333, 0.4281], ["C", 0.8333, 0.6667, 0.4281], ["C", 0.8333, 0.1667, 0.4281], ["Si", 1.0, 0.5, 0.3859], ["Si", 0.1667, 0.8333, 0.3859], ["Si", 0.0, 0.0, 0.3859], ["Si", 0.1667, 0.3333, 0.3859], ["Si", 0.3333, 0.6667, 0.3859], ["Si", 0.3333, 0.1667, 0.3859], ["Si", 0.5, 0.5, 0.3859], ["Si", 0.6667, 0.8333, 0.3859], ["Si", 0.5, 1.0, 0.3859], ["Si", 0.6667, 0.3333, 0.3859], ["Si", 0.8333, 0.6667, 0.3859], ["Si", 0.8333, 0.1667, 0.3859], ["C", 0.1667, 0.6667, 0.3719], ["C", 0.3333, 0.0, 0.3719], ["C", 0.1667, 0.1667, 0.3719], ["C", 0.3333, 0.5, 0.3719], ["C", 0.5, 0.8333, 0.3719], ["C", 0.5, 0.3333, 0.3719], ["C", 0.6667, 0.6667, 0.3719], ["C", 0.8333, 0.0, 0.3719], ["C", 0.6667, 0.1667, 0.3719], ["C", 0.8333, 0.5, 0.3719], ["C", 0.0, 0.8333, 0.3719], ["C", 0.0, 0.3333, 0.3719], ["H", 0.1667, 0.6667, 0.3481], ["H", 0.3333, 0.0, 0.3481], ["H", 0.1667, 0.1667, 0.3481], ["H", 0.3333, 0.5, 0.3481], ["H", 0.5, 0.8333, 0.3481], ["H", 0.5, 0.3333, 0.3481], ["H", 0.6667, 0.6667, 0.3481], ["H", 0.8333, 0.0, 0.3481], ["H", 0.6667, 0.1667, 0.3481], ["H", 0.8333, 0.5, 0.3481], ["H", 0.0, 0.8333, 0.3481], ["H", 0.0, 0.3333, 0.3481], ["Si", 0.9994, 0.5018, 0.9993], ["Si", 0.1654, 0.8362, 0.0001], ["Si", 0.0005, 0.0033, 0.0012], ["Si", 0.1697, 0.3358, 0.0021], ["Si", 0.3323, 0.6661, 0.0004], ["Si", 0.3329, 0.1674, 0.9994], ["Si", 0.5009, 0.5019, 0.0011], ["Si", 0.6719, 0.8335, 0.9992], ["Si", 0.4975, 0.9951, 0.9975], ["Si", 0.6647, 0.3333, 0.999], ["Si", 0.8336, 0.6655, 0.0002], ["Si", 0.834, 0.1676, 0.0003], ["C", 0.1664, 0.6691, 0.0135], ["C", 0.3342, 0.0009, 0.013], ["C", 0.1683, 0.168, 0.0146], ["C", 0.335, 0.5022, 0.0147], ["C", 0.5021, 0.8326, 0.0128], ["C", 0.499, 0.3335, 0.0136], ["C", 0.6682, 0.6667, 0.0141], ["C", 0.8336, 0.0012, 0.0143], ["C", 0.6641, 0.165, 0.0123], ["C", 0.8324, 0.4987, 0.0137], ["C", 0.999, 0.8344, 0.0141], ["C", 0.0012, 0.3358, 0.0139], ["Si", 0.1664, 0.6672, 0.0558], ["Si", 0.3337, 0.0002, 0.0555], ["Si", 0.1671, 0.1667, 0.0564], ["Si", 0.3338, 0.5006, 0.0565], ["Si", 0.5007, 0.8335, 0.0554], ["Si", 0.4997, 0.333, 0.0558], ["Si", 0.6671, 0.6667, 0.056], ["Si", 0.8331, 0.9999, 0.0561], ["Si", 0.6657, 0.1659, 0.0552], ["Si", 0.833, 0.4995, 0.0558], ["Si", 0.9996, 0.8333, 0.0561], ["Si", 0.9999, 0.3339, 0.056], ["C", 0.1667, 0.5, 0.07], ["C", 0.3333, 0.8333, 0.07], ["C", 0.1667, 1.0, 0.07], ["C", 0.3333, 0.3333, 0.07], ["C", 0.5, 0.6667, 0.07], ["C", 0.5, 0.1667, 0.07], ["C", 0.6667, 0.5, 0.07], ["C", 0.8333, 0.8333, 0.07], ["C", 0.6667, 1.0, 0.07], ["C", 0.8333, 0.3333, 0.07], ["C", 0.0, 0.6667, 0.07], ["C", 0.0, 0.1667, 0.07], ["Si", 0.1667, 0.5, 0.1121], ["Si", 0.3333, 0.8333, 0.1121], ["Si", 0.1667, 1.0, 0.1121], ["Si", 0.3333, 0.3333, 0.1121], ["Si", 0.5, 0.6667, 0.1121], ["Si", 0.5, 0.1667, 0.1121], ["Si", 0.6667, 0.5, 0.1121], ["Si", 0.8333, 0.8333, 0.1121], ["Si", 0.6667, 1.0, 0.1121], ["Si", 0.8333, 0.3333, 0.1121], ["Si", 0.0, 0.6667, 0.1121], ["Si", 0.0, 0.1667, 0.1121], ["C", 0.1667, 0.6667, 0.1262], ["C", 0.3333, 0.0, 0.1262], ["C", 0.1667, 0.1667, 0.1262], ["C", 0.3333, 0.5, 0.1262], ["C", 0.5, 0.8333, 0.1262], ["C", 0.5, 0.3333, 0.1262], ["C", 0.6667, 0.6667, 0.1262], ["C", 0.8333, 0.0, 0.1262], ["C", 0.6667, 0.1667, 0.1262], ["C", 0.8333, 0.5, 0.1262], ["C", 0.0, 0.8333, 0.1262], ["C", 0.0, 0.3333, 0.1262], ["Si", 0.1667, 0.6667, 0.1682], ["Si", 0.3333, 0.0, 0.1682], ["Si", 0.1667, 0.1667, 0.1682], ["Si", 0.3333, 0.5, 0.1682], ["Si", 0.5, 0.8333, 0.1682], ["Si", 0.5, 0.3333, 0.1682], ["Si", 0.6667, 0.6667, 0.1682], ["Si", 0.8333, 0.0, 0.1682], ["Si", 0.6667, 0.1667, 0.1682], ["Si", 0.8333, 0.5, 0.1682], ["Si", 0.0, 0.8333, 0.1682], ["Si", 0.0, 0.3333, 0.1682], ["C", 1.0, 0.5, 0.1821], ["C", 0.1667, 0.8333, 0.1821], ["C", 0.0, 0.0, 0.1821], ["C", 0.1667, 0.3333, 0.1821], ["C", 0.3333, 0.6667, 0.1821], ["C", 0.3333, 0.1667, 0.1821], ["C", 0.5, 0.5, 0.1821], ["C", 0.6667, 0.8333, 0.1821], ["C", 0.5, 1.0, 0.1821], ["C", 0.6667, 0.3333, 0.1821], ["C", 0.8333, 0.6667, 0.1821], ["C", 0.8333, 0.1667, 0.1821], ["Si", 1.0, 0.5, 0.2242], ["Si", 0.1667, 0.8333, 0.2242], ["Si", 0.0, 0.0, 0.2242], ["Si", 0.1667, 0.3333, 0.2242], ["Si", 0.3333, 0.6667, 0.2242], ["Si", 0.3333, 0.1667, 0.2242], ["Si", 0.5, 0.5, 0.2242], ["Si", 0.6667, 0.8333, 0.2242], ["Si", 0.5, 1.0, 0.2242], ["Si", 0.6667, 0.3333, 0.2242], ["Si", 0.8333, 0.6667, 0.2242], ["Si", 0.8333, 0.1667, 0.2242], ["C", 0.1667, 0.6667, 0.2383], ["C", 0.3333, 0.0, 0.2383], ["C", 0.1667, 0.1667, 0.2383], ["C", 0.3333, 0.5, 0.2383], ["C", 0.5, 0.8333, 0.2383], ["C", 0.5, 0.3333, 0.2383], ["C", 0.6667, 0.6667, 0.2383], ["C", 0.8333, 0.0, 0.2383], ["C", 0.6667, 0.1667, 0.2383], ["C", 0.8333, 0.5, 0.2383], ["C", 0.0, 0.8333, 0.2383], ["C", 0.0, 0.3333, 0.2383], ["H", 0.1667, 0.6667, 0.2621], ["H", 0.3333, 0.0, 0.2621], ["H", 0.1667, 0.1667, 0.2621], ["H", 0.3333, 0.5, 0.2621], ["H", 0.5, 0.8333, 0.2621], ["H", 0.5, 0.3333, 0.2621], ["H", 0.6667, 0.6667, 0.2621], ["H", 0.8333, 0.0, 0.2621], ["H", 0.6667, 0.1667, 0.2621], ["H", 0.8333, 0.5, 0.2621], ["H", 0.0, 0.8333, 0.2621], ["H", 0.0, 0.3333, 0.2621], ["O", 0.3281, 0.6679, 0.6457], ["O", 0.5981, 0.2925, 0.8981], ["O", 0.8557, 0.1735, 0.6455], ["O", 0.6166, 0.712, 0.6979], ["O", 0.9308, 0.3699, 0.7938], ["Sn", 0.4463, 0.6168, 0.6697], ["O", 0.4695, 0.8386, 0.8229], ["O", 0.8705, 0.4663, 0.7034], ["O", 0.6559, 0.3352, 0.9627], ["O", 0.6731, 0.7403, 0.8383], ["O", 0.6258, 0.9201, 0.7378], ["O", 0.1738, 0.3328, 0.6454], ["O", 0.958, 0.5883, 0.7564], ["O", 0.6792, 0.5851, 0.7423], ["O", 0.3381, 0.1645, 0.6476], ["O", 0.8825, 0.2119, 0.9025], ["Sn", 0.1548, 0.0113, 0.9358], ["Sn", 0.0433, 0.174, 0.6729], ["Sn", 0.5315, 0.3638, 0.9351], ["O", 0.8413, 0.0071, 0.6961], ["O", 0.0137, 0.9714, 0.8572], ["O", 0.1784, 0.7015, 0.7039], ["O", 0.157, 0.8419, 0.963], ["Sn", 0.89, 0.7297, 0.7484], ["O", 0.9455, 0.934, 0.7511], ["Sn", 0.8823, 0.1824, 0.8158], ["O", 0.141, 0.425, 0.9148], ["O", 0.5353, 0.3801, 0.7924], ["Sn", 0.0106, 0.6559, 0.9342], ["O", 0.5086, 0.9495, 0.8918], ["Sn", 0.0111, 0.4102, 0.8818], ["O", 0.9278, 0.7673, 0.7022], ["O", 0.1826, 0.8674, 0.7508], ["O", 0.1031, 0.2215, 0.7658], ["O", 0.7533, 0.8786, 0.8965], ["O", 0.6771, 0.3188, 0.6473], ["O", 0.7563, 0.0297, 0.8503], ["Sn", 0.0213, 0.6687, 0.6778], ["O", 0.6893, 0.8339, 0.9631], ["O", 0.4301, 0.0241, 0.7826], ["O", 0.0085, 0.0186, 0.9646], ["O", 0.6869, 0.1023, 0.7978], ["O", 0.8377, 0.6751, 0.6481], ["Si", 0.2873, 0.0203, 0.7671], ["Sn", 0.1825, 0.6814, 0.7477], ["O", 0.1967, 0.7132, 0.9134], ["O", 0.6825, 0.3074, 0.7609], ["O", 0.6805, 0.563, 0.9123], ["O", 0.9764, 0.8194, 0.9187], ["Sn", 0.8882, 0.3754, 0.7462], ["O", 0.3293, 0.4991, 0.8098], ["O", 0.498, 0.504, 0.964], ["Sn", 0.5328, 0.3552, 0.7443], ["Sn", 0.7622, 0.7604, 0.9311], ["Sn", 0.5299, 0.5462, 0.8147], ["O", 0.1592, 0.6741, 0.7982], ["O", 0.4966, 0.0112, 0.6481], ["Sn", 0.923, 0.0677, 0.8784], ["O", 0.1862, 0.202, 0.7032], ["O", 0.987, 0.5, 0.6473], ["O", 0.8924, 0.6545, 0.8496], ["Si", 0.7456, 0.057, 0.718], ["O", 0.182, 0.3447, 0.9652], ["O", 0.1461, 0.8176, 0.6476], ["O", 0.9829, 0.9898, 0.648], ["O", 0.3085, 0.0206, 0.9098], ["O", 0.1095, 0.4656, 0.7463], ["O", 0.6004, 0.727, 0.7816], ["O", 0.3833, 0.731, 0.7577], ["O", 0.0153, 0.2624, 0.8512], ["Sn", 0.8071, 0.8196, 0.6749], ["O", 0.7651, 0.3745, 0.8355], ["Sn", 0.5413, 0.9012, 0.7813], ["O", 0.4994, 0.497, 0.6461], ["O", 0.4604, 0.1244, 0.8384], ["Sn", 0.5945, 0.2326, 0.8051], ["Sn", 0.0081, 0.233, 0.9387], ["O", 0.5539, 0.4552, 0.8511], ["Sn", 0.4612, 0.1025, 0.8803], ["O", 0.9982, 0.506, 0.9628], ["Si", 0.0441, 0.0584, 0.7752], ["Sn", 0.8837, 0.8256, 0.8297], ["Sn", 0.8457, 0.3192, 0.6733], ["Sn", 0.1977, 0.3519, 0.7304], ["O", 0.5427, 0.3203, 0.7008], ["O", 0.9, 0.5011, 0.8997], ["O", 0.8877, 0.7082, 0.7953], ["Sn", 0.9514, 0.5573, 0.8148], ["O", 0.3433, 0.5526, 0.7076], ["O", 0.0078, 0.3134, 0.6951], ["O", 0.1712, 0.0328, 0.7896], ["O", 0.4852, 0.9785, 0.9611], ["O", 0.9257, 0.0247, 0.8029], ["O", 0.3241, 0.6554, 0.9638], ["Sn", 0.394, 0.8291, 0.9297], ["Sn", 0.4966, 0.1698, 0.672], ["O", 0.3696, 0.3617, 0.9143], ["O", 0.8365, 0.6629, 0.9633], ["Sn", 0.2854, 0.6403, 0.8276], ["O", 0.6559, 0.8153, 0.6461], ["O", 0.8463, 0.1739, 0.7426], ["Sn", 0.7257, 0.4858, 0.8729], ["O", 0.4881, 0.7092, 0.9186], ["O", 0.3295, 0.1691, 0.9622], ["O", 0.0851, 0.5471, 0.8481], ["O", 0.3863, 0.6552, 0.8658], ["O", 0.0717, 0.121, 0.9123], ["Sn", 0.5798, 0.8342, 0.865], ["O", 0.8409, 0.1715, 0.9641], ["Sn", 0.3427, 0.5129, 0.9337], ["O", 0.681, 0.1404, 0.6965], ["O", 0.357, 0.1578, 0.7456], ["O", 0.3991, 0.4394, 0.7496], ["Sn", 0.5207, 0.6561, 0.7397]]}, "definitions": "The barrier for holes is the channel's valence edge less the insulator's, and that for electrons is the insulator's conduction edge less the channel's. By our own rule, the glass's valence edge passes over one filled level for every 20 anions, which in oxides usually puts it 0.2 to 0.7 eV under the highest, and with nitrogen can put it further. Its conduction edge passes over up to as many empty levels that are spread over fewer than ten atoms.", "run_times": ["r²SCAN and HSE06 on the channel's crystal (8 atoms): 8 s on 16 vCPUs (Intel Xeon).", "melt, quench and vibrations of the glass with PET-MAD, 6 runs (111 atoms): 1,186 to 2,713 s each on 4 vCPUs (AMD EPYC, Intel Xeon).", "r²SCAN relaxation of the glass in the DFT code, 6 runs (111 atoms): 157 to 743 s each on 16 vCPUs (AMD EPYC, Intel Xeon).", "levels of the glass in the DFT code, once with HSE06 and twice with dielectric-dependent PBE0, 6 runs (111 atoms): 330 to 728 s each on 16 vCPUs (AMD EPYC, Intel Xeon).", "melt and quench of the insulator on the channel with PET-MAD, 10 runs (282 atoms): 537 to 2,251 s each on 16 vCPUs (AMD EPYC, Intel Xeon).", "r²SCAN relaxation of the stack in the DFT code, 10 runs (378 atoms): 231 to 531 s each on 16 vCPUs (Intel Xeon)."]}